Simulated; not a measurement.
{"formula": "Na2ThNpN4", "space_group": "P2/m", "property": "band gap", "method": {"name": "HSE06, without phonons or spin–orbit coupling", "program": "dft", "known_error": "We have no test on such magnets, and in our tests on four magnetic dioxides of actinides HSE06 missed the measured gap by 0.3 eV on average."}, "notes": ["Whether the gap is direct is judged in the zone of the magnetic cell, which is twice as large as the crystal's primitive cell and folds its bands.", "Spin–orbit coupling, which is left out, splits a partly filled f shell, and may change this gap markedly.", "The remaining notes are on the crystal's structure and ground state.", "A partly filled 5f shell has several states in r²SCAN, and a calculation can end in one that is up to 0.1 eV per atom above the lowest, with another gap and another ranking of the magnetic orders.", "The ground state's moments on neptunium are the spins alone, without the orbital moments that spin–orbit coupling brings. The real moments on neptunium, and their order, may be quite different, or they may vanish.", "r²SCAN puts the filled 5f levels of neptunium too high and the empty ones too low, so the real gap may be much wider than r²SCAN's.", "r²SCAN can choose the wrong magnetic order, or give one to a crystal that really has none."], "values": {"band_gap_eV": 1.96, "gap_type": "direct", "least_direct_gap_eV": 1.96, "band_gap_with_spin_orbit_eV": null}, "structure": {"cell": {"a": 5.996, "b": 3.593, "c": 6.169, "beta": 110.19}, "sites": [["Na", "1a", 0, 0, 0], ["Na", "1f", 0, 0.5, 0.5], ["Th", "1e", 0.5, 0.5, 0], ["Np", "1g", 0.5, 0, 0.5], ["N", "2m", 0.3185, 0, 0.7335], ["N", "2n", 0.3108, 0.5, 0.288]], "relaxed_in": "r²SCAN", "starting_structure": "a calculated one from the Alexandria database"}, "ground_state": {"method": "r²SCAN", "program": "dft", "energy_above_hull_meV_per_atom": 15, "band_gap_eV": 1.01, "band_gap_with_spin_orbit_eV": 0.68, "magnetic_order": "antiferromagnetic"}, "notes_on_the_results": {"notes": ["HSE06 with spin–orbit coupling isn't set up here for magnets. The change that the coupling makes in r²SCAN would leave a gap of 1.62 eV, but what it does to this partly filled shell there needn't hold in HSE06."]}, "run_times": {"this_property": ["HSE06 single point with band energies, 2 runs (16 atoms, 36 k-points, bands at 8 k-points, spin-polarised): 3.5 to 3.8 min each on 16 vCPUs.", "PBEsol+U single point, 2 runs (16 atoms, 12 k-points, spin-polarised): 9 to 23 s each on 4 vCPUs (Intel Xeon).", "PBEsol+U search for the lowest filling of the orbitals (16 atoms, 12 k-points, spin-polarised, light settings): 12 s on 4 vCPUs (Intel Xeon).", "Together these used 2.0 vCPU-hours."]}}